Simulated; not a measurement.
{"step": "SiCl4* → SiCl3* + Cl*", "covered_by": "N(CH3)2*, 5 in the cell, or 3.7 a nm²", "face": "C54-TiSi₂(111)", "about": "Part of a network of reactions for the thermal atomic layer deposition of TiSi2 on itself. The slab was cut from the crystal at rev-vdW-DF2's lattice (a = 4.805, b = 8.267, c = 8.541 Å), and is 6.9 Å thick, with its lowest 42% of atoms held and Si outermost. In rev-vdW-DF2 it had the lowest surface energy of 26 endings of 9 low-index faces that aren't polar, each in its smallest cell, at chemical potentials midway between those of the film's equilibria with its two neighbouring solids. In rev-vdW-DF2's tests of this slab with Cl, CO and an adatom, a finer k-mesh than the energies' moved an energy of adsorption by up to 0.01 eV (1.1%), a wider cell (where the site was the same) by 0.006 eV (0.5%), and more held layers by 0.04 eV (3.5%), where the percentages are of those energies' mean size. The film is taken to be this form of the crystal, though it may grow in another, or be amorphous.", "method": "Plane-wave PAW DFT in our DFT code. rev-vdW-DF2 made the structures and vibrations, from starts that learned potentials proposed, and r²SCAN+rVV10, optB88-vdW and RPBE are single points on those structures. optB88-vdW is close kin to rev-vdW-DF2, so their agreement shows little. RPBE has no dispersion, so it binds large fragments too weakly, to the slab and to each other. A star marks what is adsorbed. Energies are electronic, with no zero-point energy unless they say so. PET-MAD ran with D3 dispersion. The slab is Ti24Si48, with its lowest 30 atoms held, in a cell of 1.36 nm² by 27.5 Å, with a dipole correction. Its k-mesh is 2×2 shifted for structures and 3×3 for energies, which are extrapolated from a Gaussian smearing of 0.2 eV. Each energy had a search for lower electronic states. rev-vdW-DF2's also tested for a magnet, and the other methods have spin only where it found one. In a bond or a structure the slab's atoms are marked (s) and the layer's (l), and z is from the slab's highest atom under the layer alone. Atoms count as bonded within 1.22 times the sum of their covalent radii plus 0.1 Å, and hollows of different stacking aren't told apart. Wavenumbers are with the slab held still, so by the reduced mass the stretch of a bond to one of its atoms is too low, by up to about half where that atom is much the lighter. The layer is held still too, so the stretch of a heavy atom's bond to one of its light atoms can be several times too low. The layer's copies are spectators, and whatever the equation names is added to them. Every structure has that same count, which stay whole on the slab but are arranged anew, and its energy is taken against the layer alone, as its own search arranged it, which needn't be the lowest way. What is added can squeeze the spectators into the rest of a small cell, which can cost more than on a wide face at this coverage. Only a metal atom that is added, bare or in a complex, may bond to spectators, and not if one of its ligands is their like. Any other bond to one counts as another species, and so as another step. Whether such a layer would form, or last at a process's temperature, isn't tested here. Each reactant and product is at its lowest found, in a cell of its own with the whole layer. But SiCl4* was sought by landing the free molecule, so a lower form may lie behind a barrier. A path may pass through such a form, and the values still count from the given one.", "the_layer_alone_in_rev-vdW-DF2": {"copies_by_their_bonds": {"N to 1 Si and 1 Ti": 3, "N to 1 Si": 2}}, "search": "The learned potential PET-MAD began 18 scans and 40 guesses with the bonds half made, tried tops in 64 further arrangements of the spectators, and refined the lowest. DFT tried 2 of its lowest paths, and a lower one may exist. Moves between sites, of the spectators too, are taken to be faster than the step.", "known_errors": ["Against 15 barriers of small molecules on Ru, Rh, Ir and NiAl, derived from measurements (three are those of functionals that match molecular beams, one of them RPBE), the mean absolute error was 0.41 eV (46% of the mean size) in rev-vdW-DF2, 0.50 (55%) in r²SCAN+rVV10, 0.35 (39%) in optB88-vdW and 0.16 (18%) in RPBE. On average rev-vdW-DF2 put the 7 from the gas 0.56 eV (77%) too low, the 5 splittings on the surface 0.29 eV (31%) too low and the 3 recombinations 0.28 eV (22%) too high. In rev-vdW-DF2, 29 differences between them of over 0.2 eV (0.87 on average) were 58% off, and 86% had the right sign. So rev-vdW-DF2 missed our pass mark (0.2 eV and 25%, with differences under 50% off and 85% right in sign). RPBE met it. Trends between faces are barely tested. No measured case had a halogen, a precursor or a large ligand, or was on Mo or a silicide.", "That check is of clean faces. Among spectators only two values were checked, water's binding among O on Ru and CO's barrier to burning among O on Rh (with 0.44 of a layer, against the measured 0.5), and the mean absolute error was 0.18 eV (20% of the mean size) in rev-vdW-DF2, 0.33 (37%) in r²SCAN+rVV10, 0.18 (21%) in optB88-vdW and 0.27 (30%) in RPBE. These are too few for a pass.", "A lower arrangement may exist. A fragment that is no step's reactant has seldom had such a start.", "Of 161 random states and tops on covered faces, a search twice as long from another seed found one lower by over 0.1 eV for 29 (18%), by 1.12 eV at most, and only a higher one for 25. It found one for 1 of the 2 that had none.", "In 14 random cases with no spin in the narrower cells, VASP's r²SCAN+rVV10 gave the saddles' heights over their two ends within 0.008 eV of this program's on average (1.0% of their mean size), and 0.04 eV at worst."], "outcome": "The top is a saddle that was converged on DFT's forces, with a negative curvature along its mode. DFT relaxations from its two sides gave the structures before and after it. Those could stop at 0.05 eV/Å, so either may be a shelf and no true minimum.", "top_above_the_reactants_eV": {"covered": {"rev-vdW-DF2": 1.17, "r²SCAN+rVV10": 1.42, "optB88-vdW": 1.14, "RPBE": 2.13, "range": "0.99 eV, 68% of their mean size (0.28 eV without RPBE)"}, "clean": {"rev-vdW-DF2": 0.61, "r²SCAN+rVV10": 0.75, "optB88-vdW": 0.66, "RPBE": 0.91}}, "top_above_the_free_molecule_eV": {"covered": {"rev-vdW-DF2": 0.82, "r²SCAN+rVV10": 1.05, "optB88-vdW": 0.64, "RPBE": 2.36, "range": "1.72 eV, 141% of their mean size (0.41 eV without RPBE)", "signs": "agree"}, "clean": {"rev-vdW-DF2": 0.22, "r²SCAN+rVV10": 0.36, "optB88-vdW": 0.17, "RPBE": 1.13}}, "rise_of_the_top_from_the_clean_face_eV": {"rev-vdW-DF2": 0.6, "r²SCAN+rVV10": 0.69, "optB88-vdW": 0.47, "RPBE": 1.24, "range": "0.77 eV, 103% of their mean size (0.22 eV without RPBE)", "signs": "agree"}, "rates": {"about": "By transition-state theory, at kT/h over the highest in free energy of the top and the two sides, with no tunnelling, diffusion or count of equivalent paths. Where two fragments meet, a constant is per site, and is to be multiplied by both coverages. The adsorbate's atoms vibrate harmonically on a rigid slab, with imaginary modes and those under 50 cm⁻¹ raised to that, which understates the entropy of what is loosely bound. They leave out the layer's own vibrations and the entropy of its arrangements. The products apart have no energy here, so no rise to them is counted.", "°C": [200, 300, 400], "forward": {"rev-vdW-DF2_zero_point_change_to_the_top_eV": -0.05, "rev-vdW-DF2_prefactor_over_the_top_at_300_°C_per_s": "6.9e+12", "log10_rate_constant_per_s": {"rev-vdW-DF2": [0.8, 3.0, 4.5], "r²SCAN+rVV10": [-1.8, 0.8, 2.6], "optB88-vdW": [1.2, 3.3, 4.7], "RPBE": [-9.4, -5.5, -2.7], "range": [10.6, 8.8, 7.4], "range_without_RPBE": [3.0, 2.5, 2.1]}}, "from_the_gas": {"about": "Of an ideal gas that is trapped at every collision, and then either leaves or takes this step, on 15 sites a nm². It assumes a free way to where the path begins, which may be a ready hole in the layer, so the real chance may be orders of magnitude lower.", "collisions_per_site_and_s_at_10_Pa": [6200.0, 5600.0, 5200.0], "log10_chance_per_collision_if_the_way_in_is_free": {"rev-vdW-DF2": [-11.8, -10.1, -8.9], "r²SCAN+rVV10": [-14.2, -12.1, -10.6], "optB88-vdW": [-9.9, -8.5, -7.5], "RPBE": [-28.3, -23.7, -20.4], "range": [18.4, 15.2, 12.9], "range_without_RPBE": [4.3, 3.6, 3.1]}}}, "in_rev-vdW-DF2": {"apart": {"SiCl4*": "it lies clear of the slab", "Cl*": "Cl to 1 Si"}, "along_the_path": {"before": {"eV_against_the_top_on_the_structures_mesh": -0.78, "parting_Si2–Cl3_Å": 2.03, "bonded": "it lies clear of the slab"}, "top": {"eV_against_the_top_on_the_structures_mesh": 0.0, "parting_Si2–Cl3_Å": 2.44, "bonded": "Cl to 1 Ti"}, "after": {"eV_against_the_top_on_the_structures_mesh": -0.6, "parting_Si2–Cl3_Å": 4.17, "bonded": "Si to 1 Si; Cl to 1 Si and 2 Ti"}}, "at_the_top": {"bonds_to_the_slab_Å": {"Cl3–Ti(s)": [2.6]}, "own_bonds_Å": {"Cl1–Si2": 2.1, "Si2–Cl3": 2.44, "Si2–Cl4": 2.1, "Si2–Cl5": 2.12}, "bader_charge_e": -0.64, "bader_charges_e": {"Cl1": -0.73, "Si2": 2.12, "Cl3": -0.6, "Cl4": -0.73, "Cl5": -0.71}, "work_function_eV": {"the_layer_alone": 3.29, "with_it": 4.21}, "wavenumbers_cm-1": "112i 19 32 43 58 70 86 110 147 163 184 223 404 473 493", "to_the_nearest_spectators_Å": ["Cl5–H(l) 2.71", "Cl4–H(l) 2.77", "Cl4–H(l) 2.96"], "structure_Å": "Cl1 0.00 0.00 4.75; Si2 -1.32 -0.85 3.36; Cl3 -0.14 0.03 1.42; Cl4 -3.17 0.07 3.73; Cl5 -1.57 -2.81 4.11; Ti(s) -0.66 0.30 -1.12; H(l) 0.32 -3.89 2.50; H(l) -4.45 2.30 2.67; H(l) -5.56 -0.55 2.09"}}, "notes": ["In RPBE the reactant lies above the free molecule at this structure, so barriers and rates from that state mean little there."], "run_times": ["a search for a fragment's layers with the learned potential PET-MAD (180 atoms): 5,243 s on 16 vCPUs (AMD EPYC).", "anneals by molecular dynamics, and relaxations with a learned potential, and not DFT (117 atoms): 127 s on one shared H100.", "relaxations with a learned potential, and not DFT (117 atoms): 2 s on one shared H100.", "rev-vdW-DF2 relaxation of a slab in our DFT code, 5 runs (117 atoms): 136 to 224 s each on 16 vCPUs (AMD EPYC, Intel Xeon).", "rev-vdW-DF2 single point on a slab in our DFT code, with a search for lower electronic states, 4 runs (117 to 122 atoms): 24 to 588 s each on 16 vCPUs (AMD EPYC, Intel Xeon).", "a search for a fragment's poses with the learned potential PET-MAD (77 atoms): 697 s on 16 vCPUs (AMD EPYC).", "a search for a step's saddles with the learned potential PET-MAD, 2 runs (77 to 122 atoms): 1,128 to 3,554 s each on 16 vCPUs (AMD EPYC, Intel Xeon).", "a search for a fragment's poses among spectators with the learned potential PET-MAD (122 atoms): 433 s on 16 vCPUs (AMD EPYC).", "rev-vdW-DF2 search for a saddle and its ends in our DFT code, with the learned potential PET-MAD choosing the steps (122 atoms): 3,223 s on 16 vCPUs (Intel Xeon).", "r²SCAN+rVV10 single point on a slab in our DFT code, with a search for lower electronic states, 2 runs (117 to 122 atoms): 251 to 289 s each on 16 vCPUs (Intel Xeon).", "optB88-vdW single point on a slab in our DFT code, with a search for lower electronic states, 2 runs (117 to 122 atoms): 146 to 151 s each on 16 vCPUs (Intel Xeon).", "RPBE single point on a slab in our DFT code, with a search for lower electronic states, 2 runs (117 to 122 atoms): 44 to 59 s each on 16 vCPUs (Intel Xeon).", "rev-vdW-DF2 force constants of an adsorbate by finite differences in our DFT code (122 atoms): 731 s on 16 vCPUs (Intel Xeon)."]}